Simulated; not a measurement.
{"formula": "C13H16FN5O2S2", "space_group": "P-1", "property": "refractive index and optical absorption", "method": {"name": "r²SCAN+rVV10 by independent particles, moved to HSE06's gap, without excitons, local fields, phonons or spin–orbit coupling", "program": "dft", "known_error": "In our tests on three crystals of molecules or rare-gas atoms the refractive index was 6 to 9% too high, partly because their relaxed cells are denser than the measured ones."}, "notes": ["Local fields, which are strong in a molecule or a molecular ion, would lower the index most along its bonds, and can halve the birefringence, though they hardly changed a carbonate's.", "The onsets rest on HSE06's gap, which is too narrow in such crystals, and leave out excitons, which lower a real edge and so take back much of that error, or reverse it. In our two tests, that gap lay 0.3 and 0.4 eV above the measured edge of absorption.", "Coordinates of k are in the reciprocal axes of the conventional cell.", "The remaining notes are on the crystal's structure and ground state.", "In a crystal of molecules, the gap in r²SCAN+rVV10 was typically 35 to 45% narrower than by G₀W₀ in our tests."], "structure": {"cell": {"a": 8.727, "b": 9.851, "c": 9.826, "alpha": 91.05, "beta": 105.74, "gamma": 111.91}, "sites": [["C", "2i", -0.0067, 0.2466, 0.2891], ["C", "2i", 0.061, 0.288, 0.4501], ["C", "2i", 0.252, 0.6859, 0.7917], ["C", "2i", 0.281, 0.0572, 0.7262], ["C", "2i", 0.2707, 0.731, 0.1613], ["C", "2i", 0.2953, 0.9489, 0.8317], ["C", "2i", 0.2816, 0.8216, 0.277], ["C", "2i", 0.3126, 0.6091, 0.1846], ["C", "2i", 0.3332, 0.7925, 0.4162], ["C", "2i", 0.3625, 0.5815, 0.3241], ["C", "2i", 0.3737, 0.6699, 0.4406], ["C", "2i", 0.4091, 0.2006, 0.1494], ["C", "2i", 0.4204, 0.6849, 0.8398], ["H", "2i", -0.0028, 0.196, 0.5024], ["H", "2i", 0.0189, 0.1521, 0.2591], ["H", "2i", 0.0387, 0.3838, 0.4829], ["H", "2i", 0.0579, 0.337, 0.2345], ["H", "2i", 0.1467, 0.0418, 0.6759], ["H", "2i", 0.153, 0.1384, 0.0387], ["H", "2i", 0.1999, 0.3144, 0.4868], ["H", "2i", 0.2273, 0.755, 0.0539], ["H", "2i", 0.2435, 0.9658, 0.9177], ["H", "2i", 0.3381, 0.0472, 0.6427], ["H", "2i", 0.2936, 0.2941, -0.0086], ["H", "2i", 0.3075, 0.5358, 0.0986], ["H", "2i", 0.349, 0.1695, 0.7824], ["H", "2i", 0.3413, 0.864, 0.5051], ["H", "2i", 0.4294, 0.964, 0.878], ["H", "2i", 0.4139, 0.6437, 0.5473], ["O", "2i", 0.0875, 0.9336, 0.1111], ["O", "2i", 0.1887, 0.0176, 0.3703], ["N", "2i", 0.1942, 0.7939, 0.7669], ["N", "2i", 0.2732, 0.4435, 0.8394], ["N", "2i", 0.2744, 0.216, 0.0581], ["N", "2i", 0.4048, 0.0986, 0.2351], ["N", "2i", 0.4201, 0.5505, 0.8662], ["S", "2i", 0.1089, 0.5043, 0.7795], ["S", "2i", 0.226, 0.9748, 0.2457], ["F", "2i", 0.399, 0.4613, 0.3469]], "relaxed_in": "r²SCAN+rVV10", "starting_structure": "a measured one from the Crystallography Open Database"}, "values": {"refractive_index_at_long_wavelengths": 1.78, "electronic_permittivity": 3.17, "refractive_index_at_589_nm": 1.83, "refractive_index_at_589_nm_by_polarisation": {"at 17° from c": 1.7, "at 39° from a": 1.8, "at 18° from b": 1.98}, "birefringence_at_long_wavelengths": 0.237, "birefringence_at_589_nm": 0.279, "abbe_number": 21, "onset_of_direct_absorption_at_1_per_μm_eV": 4.15, "onset_above_band_gap_eV": 0.0, "onset_of_direct_absorption_at_10_per_μm_eV": 4.16, "direct_absorption_at_589_nm_per_μm": 0, "efficiency_of_an_ideal_solar_cell_0.5_μm_thick_by_direct_absorption_percent": 0.0}, "ground_state": {"method": "r²SCAN+rVV10", "program": "dft", "energy_above_hull_meV_per_atom": 274, "magnetic_order": "none"}, "notes_on_the_results": {"notes": ["Every transition is moved up by 0.81 eV, which makes the least direct gap 4.15 eV, as in HSE06. That is also its band gap.", "The transition across r²SCAN+rVV10's least direct gap, at the zone-boundary point k = (−0.5, 0.5, 0.5), is weak: its Kane energy 2|p|²/m is 0.56 eV, as a mean over polarisations. The first transition at that point whose mean Kane energy is 1 eV or more lies 1.09 eV higher. But absorption is strong just above that gap, so the transition across the least direct gap doesn't describe the edge.", "Some polarisation reaches 1 per μm at 4.15 eV, and at 4.83 eV all of them do, a spread of 0.68 eV. The first polarisation lies at 17° from b and the last at 37° from c, 82° apart. In between, the strongest absorption falls back to 0.37 per μm, at 4.59 eV.", "Up to 11 eV, the mean ε₂, smoothed by 0.1 eV, has peaks of 3.4 at 4.3 eV and 3.8 at 6.1 eV.", "The remaining notes are on the crystal's structure and ground state.", "Its volume ends 7% smaller than in the measured structure from which it began. The calculation leaves out thermal and zero-point expansion."]}, "run_times": {"this_property": ["HSE06 single point with band energies (78 atoms, 12 k-points, bands at 8 k-points): 52 s on 32 vCPUs (Intel Xeon).", "r²SCAN+rVV10 single point with independent-particle optics (78 atoms, 24 k-points, 308 bands, k·p interpolation between the k-points): 2.5 min on 16 vCPUs (Intel Xeon).", "r²SCAN+rVV10 single point with independent-particle optics (78 atoms, 24 k-points, 1 k-point for the optics, 108 empty bands): 76 s on 16 vCPUs (Intel Xeon).", "Together these used 87 vCPU-minutes."]}}